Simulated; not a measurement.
{"formula": "Fe2Rh", "space_group": "Cmcm", "property": "magnetocrystalline anisotropy and orbital moments", "method": {"name": "r²SCAN with spin–orbit coupling, in the projected form, by second variation, summed by tetrahedra", "program": "dft", "known_error": "On 20 ferromagnetic metals in our tests, given their measured structures and orders, it had the measured easy direction for 16 and the anisotropy constant within a factor of two for 10, but another order can reverse its sign. r²SCAN has no unique form for spins that can tilt. On 60 random magnets with small cells, in the DFT code but with smearing, older PAW data and coarser k-meshes, the spin–orbit part in its multicollinear form, which we trust less, differed from the projected form's by a median of 21%, and had the other sign for 6. In the projected form, second variation came within 10% of self-consistent runs for 56 of the 58 of those that had both."}, "notes": ["The anisotropy is for 0 K, and includes the dipolar energy. We haven't tested the orbital moments against measurements.", "An element's sites are numbered as they come in the structure.", "The remaining notes are on the crystal's structure and ground state.", "r²SCAN puts the magnetic metals Cr, Fe and Co too low in energy beside many of their compounds, so one that has been made can seem unstable, most of all where that element is among its competing phases.", "r²SCAN can give a metal moments that are too large, or that the real one lacks, and can choose the wrong order."], "caution": "Some of these results are doubtful; see the notes after them.", "values": {"anisotropy_constant_MJ_per_m3": 0.051, "anisotropy_energy_meV_per_magnetic_atom": 0.0061, "easy_axis": "a", "hard_axis": "c", "direction_is_clear_of_the_k_point_error": false, "spin_magnetisation_T": 2.13, "orbital_moments_μB": {"spins along a": {"Fe1": 0.063, "Fe2": 0.058, "Rh": 0.068}, "spins along b": {"Fe1": 0.062, "Fe2": 0.056, "Rh": 0.064}}}, "structure": {"cell": {"a": 2.935, "b": 12.592, "c": 4.184}, "sites": [["Fe", "4c", 0, 0.0876, 0.25], ["Fe", "4c", 0, 0.7495, 0.25], ["Rh", "4c", 0, 0.417, 0.25]], "relaxed_in": "r²SCAN", "starting_structure": "a calculated one from the Alexandria database"}, "ground_state": {"method": "r²SCAN", "program": "dft", "energy_above_hull_meV_per_atom": 9, "magnetic_order": "ferromagnetic"}, "notes_on_the_results": {"notes": ["Spin–orbit coupling is added to the collinear state by second variation. In r²SCAN the spin moments within atomic spheres are Fe1 3.26, Fe2 3.03, Rh 1.05 μB. The magnetic atoms are taken to be those of Fe1 and Fe2.", "The easiest direction comes out as a. Spins along b cost 0.0061 meV per magnetic atom more, and along c, the hardest, 0.0144. The barrier between the first two is K = 0.051 MJ/m³, to within about 0.045 from the k-points and how they are summed. K is too near its error, so which direction is easier isn't settled.", "In meV per magnetic atom, the energy along b less that along a is made of +0.0018 from spin–orbit coupling in second variation with smearing, −0.0012 from removing the smearing and +0.0055 from the dipolar fields between the atoms (without a sample's shape). Half the change in each element's spin–orbit energy is Fe +0.0268, Rh −0.0252. That splits what two elements cause together equally between them, and would add up to the first part if second order were exact. The shares leave out what removing the smearing adds, so they are at best a rough guide to which element causes the anisotropy.", "Orbital moments are means over a site's atoms, projected on orthogonalised (Löwdin) atomic orbitals, in second variation, and positive where parallel to the atom's spin.", "The anisotropy field 2|K|/M would be 0.060 T and the hardness 0.12, but no field, magnetic hardness or energy product is given as a value, since K's sign isn't settled.", "The elements' parts nearly cancel, so second variation may be far off a self-consistent result.", "The dipolar part is summed over the spin density of the run without spin–orbit coupling. It leaves out each atom's field on itself, taking an atom to be all the points that lie nearest to it. With touching spheres as the atoms, it would be +0.0052 meV per magnetic atom, in place of +0.0055.", "In its projected form, r²SCAN sees the spin density only along the direction that is being tested, so a tilt of the spins away from that direction has no exchange field.", "The finest k-mesh has 5,400 points. The directions' energies are summed on it by tetrahedra, which have no smearing but converge more slowly with the k-mesh. The density, the spin and orbital moments and the elements' shares have a Gaussian smearing of 0.1 eV. The PAW data and the cutoff, of 561 eV, are the defaults of the DFT code.", "The remaining notes are on the crystal's structure and ground state.", "Another structure of this formula, one from OQMD in space group I4/mmm, lies 5 meV per atom below the crystal.", "The ground state leaves out spin–orbit coupling, which is strong on Rh, and can change or remove the moments, and with them the order and any gap."]}, "run_times": {"this_property": ["r²SCAN single point (6 atoms, 675 k-points, spin-polarised): 59 s on 4 vCPUs (Intel Xeon).", "NumPy and SciPy, dipolar sum over the spin density: 8 s on 4 vCPUs (Intel Xeon).", "r²SCAN single point with force-theorem magnetic anisotropy, continued from the converged state (6 atoms, 675 k-points, 5,400-point k-mesh for the non-self-consistent bands, spin-polarised): 9.7 min on 4 vCPUs (Intel Xeon).", "Together these used 43 vCPU-minutes."]}}